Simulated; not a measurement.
{"film": "IrSi", "face": "IrSi(011)", "precursor": "Ir(Me-amd)(CO)2", "co_reactants": ["SiHCl3", "H2"], "abbreviations": {"HMe-amd": "N,N'-dimethylacetamidine, C4H10N2", "Me-amd": "N,N'-dimethylacetamidinate, C4H9N2"}, "about": "A calculated cycle of thermal atomic layer deposition (ALD), in growth on one face of the film itself, so it says nothing of nucleation on another material. Its values are calculated, and use a measurement only where they say so. The precursor and the process may never have been tried, and volatility wasn't calculated. * marks an adsorbed species, (g) a gas and (s) a solid. Formulas show which atoms are joined, and no multiple bonds.", "caveat": "In rev-vdW-DF2's tests of this slab with Cl, CO and an adatom, a finer k-mesh than the energies' moved an energy of adsorption by up to 0.03 eV (1.6%), and more held layers by 0.07 eV (4.1%), where the percentages are of those energies' mean size.", "series": ["Thermal ALD on IrSi(011) with SiHCl3 and then H2, in which the metal's precursor changes", "Thermal ALD on IrSi(011) from Ir(Me-amd)(CO)2, in which the co-reactant changes", "Thermal ALD from Ir(Me-amd)(CO)2 and SiHCl3 and then H2, in which the film or its face changes"], "conditions": "Ir(Me-amd)(CO)2 at 10 Pa for 2 s, then SiHCl3 at 100 Pa for 10 s, then H2 at 100 Pa for 10 s, each followed by 5 s in vacuum.", "method": {"slab": "The slab was cut from the crystal at rev-vdW-DF2's lattice (a = 5.556, b = 3.295, c = 6.265 Å), and is 7.4 Å thick, with its lowest 50% of atoms held and Si outermost. In rev-vdW-DF2 it had the lowest surface energy, by only 1 to 3%, of 38 endings of 9 low-index faces that aren't polar, each in its smallest cell, at chemical potentials midway between those of the film's equilibria with its two neighbouring solids.", "dft": "Plane-wave PAW DFT in our DFT code. Each adsorbed fragment and each step was calculated alone on a slab about 11 to 14 Å wide. Learned potentials proposed poses and paths, and rev-vdW-DF2 gave the structures and the adsorbates' harmonic vibrations. r²SCAN+rVV10, optB88-vdW and RPBE are single points on those. optB88-vdW is close kin to rev-vdW-DF2, so their agreement shows little. RPBE has no dispersion, and can leave a molecule unbound on those structures, which acts as a false barrier to its landing, so its kinetics means little for bulky precursors.", "network": "The steps were listed by rule: the loss of each ligand, the scissions of small fragments, chosen transfers of H and of ligands, and the ways to volatile products. A step outside that list may be faster. A metal complex or silane that any of our cycles doses is taken only in the pose in which it lands, even where a step makes it on the face. Some have a form that is lower by 0.2 to about 2 eV, so such a step can be far too slow. A larger ligand breaks down only by the one or two routes that a rough search with the learned potential PET-MAD found easiest, and takes H in one order. That choice matters: for one Ru precursor, adding other cycles' carbon fragments cut the growth 7 to 600 times, and the precursor's own deposition thousands of times.", "rates": "Harmonic transition-state theory, on the adsorbates' own modes less a saddle's lowest, with those under 50 cm⁻¹ raised to that, and ideal gases with their full entropy. There's no tunnelling, and equivalent paths count once. Diffusion and a molecule's landing in its adsorbed state are assumed to have no barrier. An atom joins or leaves a solid, with no barrier, as a bare adatom. On a flat face a lone one usually lies well above the solid, so the last ligand may leave more easily at a real step or island. A metal atom can also do so with one of the face's O, as at a kink, and in a further run with one halogen. Either can give etching, which may or may not be real. Where DFT's layers of a compound film's own elements, or of Al or Zn, gather into islands, atoms also pass straight between those and the solids, which can speed etching as well as growth, though a step's values are a lone adatom's. Other atoms first have to leave theirs.", "simulation": "Our own mean-field rate equations, with 15 sites a nm² and nothing fitted to measurements, ran from the clean face for up to 100 cycles. Residues can go on building up for thousands, so even a growth that isn't marked as still changing may later fall, or stop. By-products never return, one with a metal, Si or B but no C or H leaves no faster than its vapour pressure in that functional allows (where it isn't also a reactant, and the calculated solids and 100 Pa of O2 can make it up; RPBE's is often many powers of ten above the others', and can give false etching), and the face keeps its structure. In a cycle, residues stay on top and block the face, and a solid that their chemical potentials favour is only noted. The precursor was also run by itself, on the steps that all its cycles on this face share, and once more with its metal's carbides, nitrides, oxides and phosphides free to grow and one atomic layer of the film within reach. Any carbon of its own can also become graphite, with no barrier, in a third such run, and in no other. In those three its own O, and its N except on a nitride, are crowded as its other fragments are. No other solid has a surface of its own, so the model can miss the growth of an oxide that ends a real window. The cycles ended sooner only where they repeated exactly, or were very slow to integrate. Any others are marked as still changing if their deposit varied by over 5% plus 0.005 atoms a nm² in the last 30, unless they swing. A swing's mean can depend on the time steps. The metal and each calculated compound of the film's two elements can grow, with no barrier to nucleation or to mixing, though a bare metal atom reaches a compound only through its pure solid, and one atomic layer of the earlier film can react in each cycle, or in the whole of a reactant's run by itself. Many windows rest on that depth. Si or B that nothing takes up stays adsorbed, so its dose limits itself by assumption. Bare foreign adatoms that are under 1e-20 a site name no solid, unless the face also holds islands of them, or bare carbon chains. A gas whose solids weren't calculated is assumed to have another halide's vapour pressure: IrCl3 takes IrI3's. In rev-vdW-DF2 at 300 °C, 37 pairs of one metal's like chlorides, bromides and iodides, of which at least one was under 100 Pa, differed by a mean 0.8 powers of ten (6% of the free energy of vaporisation), and Mo's and Rh's fluorides by up to 4.", "crowding": "A fragment's binding weakens as in DFT's layers of it, or of one with the same two or more atoms other than H, and steeply beyond the densest, which a small cell can make too sharp for a large ligand. Any other, and NH3, is raised by the layer's spreading pressure times its van der Waals footprint, and if it's volatile by at most its binding. Any attraction in DFT's layers is left out, unless single atoms gather into islands. A gas with a calculated vapour pressure counts as volatile above 1e-4 Pa, a sharp switch that can itself start or stop the growth. Only this cycle's own layers lend their curves, so another cycle on this face may crowd the same fragment differently. A molecule that may lie on top of the layer takes almost no room, so one that evaporates slowly can pile up past a layer. A metal complex's saddle is raised as its reactants are, and any other by the mean of its two sides. There are no hydrogen bonds between unlike species, so NH3 and H2O are hindered too much. In 5678 of our rev-vdW-DF2 calculations of a fragment or a saddle in a layer of another, made after this rule was chosen, the mean rise was 0.52 eV, and 0.80 eV by this rule, whose mean error was 0.50 eV (77% of the rises' mean size). 40% of those layers were of O, CO, Cl or F, and 75% on pure metals. A full layer can jam, since a step's products need their whole size in it, which can give a false lack of growth. Growth can be very sensitive to those sizes: making one residue 7% smaller cut one cycle's a hundredfold, and giving fragments that differ only in H their own sizes, in place of one, moved some onsets by over 200 K, in several functionals alike. The model also assumes that H crowds only H, that bare metal atoms crowd only each other, that a co-reactant's own O, N, halogen, Si, B, Al or Zn species crowd only each other (but for O beside a halide or oxide precursor), and that all the rest crowd each other. In DFT's layers those groups do crowd each other. The assumption stands in for a real layer's defects and for reactions on top of it, so the groups' amounts can add up to more than a real face holds. One further run has a single group. Where a layer was calculated in two cells, and its lone fragment binds more strongly in the wider one than in the narrower, that gain is left out, as is any smaller repulsion."}, "checks_against_measurements": ["This model missed our pass mark against published processes (70% of each outcome right, and temperatures within 50 K, better than guessing their median and 75% in order). So did an earlier version, whose cases guided its changes. It ran at its own doses, on flat faces, and is fitted to no case, but wasn't built blind to any. Growth counted, self-limited or not, at any temperature that the paper tried, unless one foreign solid stayed favoured. The figures are rev-vdW-DF2's. Its new cases are too few for a pass. Of 6 processes that grew the metal, it grew it in 3, but all of those are just old cases with one more dose. In 6 that grew an oxide or a nitride, it grew no metal, but nothing else either. For 7 precursors, its temperatures of decomposition were a mean 219 K from the published ones (42% of the absolute temperature; +162 K with its sign), or 120 K (23%; +40 K) if their carbon can become graphite, against 85 K for guessing their median. Many of the published ones are only upper bounds, and one is disputed. On the old cases, which are no test of the changes, it grew the metal in 19 of the 24 that did (RPBE in 4, and rev-vdW-DF2 in 2 if every adsorbate crowds every other), and wrongly in 3 of the 11 that didn't. It was off by 78 K (16%; +58 K) in 18 lowest reported temperatures of growth, against 47 K for guessing, and by 267 K (50%; +255 K) in 8 of decomposition, or 126 K (24%; +37 K) with graphite, against 86 K. Temperatures outside 50 to 650 °C count as those ends, and without graphite 9 of the 15 precursors didn't decompose below 650 °C. Most of the processes that grew the metal burn the ligands of Ru, Rh or Ir, and none confirms the model's growth from a chloride, or of a silicide or an aluminide.", "Against the tabulated enthalpies of 26 whole reactions of 12 precursors (halides, carbonyls and RuO₄), for each molecule of precursor, the mean absolute error was 1.57 eV (47% of the mean size) in rev-vdW-DF2, 1.59 (47%) in r²SCAN+rVV10, 1.94 (57%) in optB88-vdW and 1.76 (52%) in RPBE. Every one was too far uphill in every method, so the methods' spread doesn't show this error. VASP repeated three of them in all but RPBE, and was a further 0.05 to 0.36 eV uphill (2% to 13% of the error). In rev-vdW-DF2, 93 differences between them of over 0.3 eV (5.1 on average) were 15% off, and 95% had the right sign. So rev-vdW-DF2 missed our pass mark (0.5 eV and 15%). For 3 that burn two precursors' ligands, the mean absolute error was 5.53 eV (8.9% of the mean size) in rev-vdW-DF2, 4.46 (7.1%) in r²SCAN+rVV10, 5.67 (9.1%) in optB88-vdW and 4.88 (7.8%) in RPBE. So rev-vdW-DF2 missed our pass mark (the same).", "Against 15 barriers of small molecules on Ru, Rh, Ir and NiAl, derived from measurements (three are those of functionals that match molecular beams, one of them RPBE), the mean absolute error was 0.41 eV (46% of the mean size) in rev-vdW-DF2, 0.50 (55%) in r²SCAN+rVV10, 0.35 (39%) in optB88-vdW and 0.16 (18%) in RPBE. On average rev-vdW-DF2 put the 7 from the gas 0.56 eV (77%) too low, the 5 splittings on the surface 0.29 eV (31%) too low and the 3 recombinations 0.28 eV (22%) too high. In rev-vdW-DF2, 29 differences between them of over 0.2 eV (0.87 on average) were 58% off, and 86% had the right sign. So rev-vdW-DF2 missed our pass mark (0.2 eV and 25%, with differences under 50% off and 85% right in sign). RPBE met it. Trends between faces are barely tested. No measured case had a halogen, a precursor or a large ligand, or was on Mo or a silicide.", "Against 9 binding energies of H, O and small molecules on Ru, Rh and Ir, derived from measurements, the mean absolute error was 0.33 eV (29% of the mean size) in rev-vdW-DF2, 0.49 (43%) in r²SCAN+rVV10, 0.33 (29%) in optB88-vdW and 0.29 (25%) in RPBE. In rev-vdW-DF2, all of them were too strong. RPBE's error is mostly that of NH₃ and two alkanes, which it binds too weakly or not at all. In rev-vdW-DF2, 7 differences between them of over 0.2 eV (0.61 on average) were 25% off, and 100% had the right sign. So rev-vdW-DF2 missed our pass mark (0.2 eV and 25%, with differences under 50% off and 85% right in sign). Trends between faces are barely tested. No measured case had a halogen, a precursor or a large ligand, or was on Mo or a compound."], "this_network": {"fragments": 95, "steps": {"with a saddle": 142, "with no saddle on their lowest proposed path": 8, "with an estimated top": 4, "dropped, since a fragment of theirs falls apart by itself": 1}, "layers": 23}, "how_steps_are_given": "Each functional's list is the reaction energy and the barrier (electronic, in eV), and log10 of the rate constant per second at 200, 300 and 400 °C. All are for the bare face, and count from reactants that lie apart, so crowding changes them. A rate is the constant times each reactant's coverage, and a landing's is for one site at its dose's pressure. The bonds and the prefactor are rev-vdW-DF2's, and the prefactor goes with the electronic barrier at 300 °C. The lists of fastest steps rank only scissions, chosen transfers and desorption, and not additions or most other reverse steps, which may be faster.", "cycle": {"simulation": "rev-vdW-DF2's at 225 °C", "outcome": "unlimited growth, off the film's composition, with solid C favoured", "its last cycle's balance for each Ir atom, to two figures, without traces but with side reactions, which an endless supply of gas can make huge": "Ir(Me-amd)(CO)2(g) + 0.14 SiHCl3(g) → 0.14 Ir3Si(s) + 0.58 Ir(s) + 0.084 HMe-amd(g) + 0.45 CH3CHNCH3(g) + 0.31 CH3NCCH2(g) + 0.12 CH2CNH(g) + 0.085 C2H4(g) + 0.61 CH2NH(g) + 0.32 HCN(g) + 2 CO(g) + 0.097 H2(g) + 0.42 HCl(g)", "route": "One closed route along that cycle's net flows, for one unit of Ir. Others run beside it, so its net reaction needn't be the balance. On balance this route takes up no SiHCl3 and H2.", "net": {"reaction": "Ir(Me-amd)(CO)2(g) → Ir(s) + 1/2 CH3CHNCH3(g) + 1/2 CH3NCCH2(g) + CH2NH(g) + 2 CO(g)", "electronic energy, and free energy at 200, 300 and 400 °C with each gas at 1 bar, in eV": {"rev-vdW-DF2": [3.1, 0.73, 0.29, -0.14], "r²SCAN+rVV10": [3.29, 0.91, 0.47, 0.04], "optB88-vdW": [3.09, 0.71, 0.27, -0.16], "RPBE": [2.79, 0.42, -0.02, -0.45]}, "agreement": "The functionals disagree on the sign at 300 °C, where they differ by up to 0.49 eV, or 187% of its mean size.", "by_other_methods": {"about": "Enthalpy at 298 K, partly from measurement. The gases and the solid's free atoms are in each method, in Gaussians, with rev-vdW-DF2's vibrations. The atoms condense by their elements' measured enthalpies of sublimation (CRC Handbook, 2000), and a compound forms from its elements in rev-vdW-DF2. It has no spin–orbit coupling, whose lowering of a heavy atom would put deposition further downhill. No rate or simulation uses it. Against the tabulated enthalpies of 12 reductions of gaseous halides and oxides by H₂, the mean absolute error was 0.46 eV (20% of the mean size) in ωB97M-V, 0.55 (23%) in ωB97M(2) and 0.35 (15%) in CCSD(T). So ωB97M-V missed our pass mark (0.5 eV and 15%). On the 26 reactions by which the slabs' methods were checked, the mean absolute error was 0.72 eV (21% of the mean size) in ωB97M-V, 0.85 (25%) in ωB97M(2) and 0.32 (9.4%) in CCSD(T). On the 3 that burn ligands, the mean absolute error was 1.68 eV (2.7% of the mean size) in ωB97M-V, 1.68 (2.7%) in ωB97M(2) and 0.32 (2.1%) in CCSD(T) (on the 1 that gave a value). No scored case had Rh or Ir.", "enthalpy_at_25_°C_eV": {"CCSD(T)": 2.54, "ωB97M-V": 2.21, "ωB97M(2)": 3.05}}}, "doses": [{"dose": "Ir(Me-amd)(CO)2", "sum": "Ir(Me-amd)(CO)2(g) → Ir(s) + 1/2 CH3CHNCH3(g) + 1/2 CH3NCCH2(g) + CH2NH(g) + 2 CO(g)", "steps": [{"step": "Ir(Me-amd)(CO)2(g) → Ir(Me-amd)(CO)2*", "rev-vdW-DF2": [-3.57, 0.0, 3.6, 3.6, 3.6], "r²SCAN+rVV10": [-4.15, 0.0, 3.6, 3.6, 3.6], "optB88-vdW": [-3.42, 0.0, 3.6, 3.6, 3.6], "RPBE": [-1.42, 0.0, 3.6, 3.6, 3.6]}, {"step": "Ir(Me-amd)(CO)2* → Ir(Me-amd)(CO)* + CO*", "rev-vdW-DF2": [-0.31, 0.63, 6.8, 8.0, 8.8], "r²SCAN+rVV10": [-0.26, 0.79, 5.1, 6.6, 7.7], "optB88-vdW": [-0.36, 0.53, 7.9, 8.9, 9.6], "RPBE": [-0.46, 0.47, 8.5, 9.4, 10.1], "bonds_at_the_saddle": "Ir–C 2.49 Å", "log10_prefactor": 13.6}, {"step": "Ir(Me-amd)(CO)* → Ir(Me-amd)* + CO*", "rev-vdW-DF2": [0.57, 1.25, -0.4, 1.9, 3.5], "r²SCAN+rVV10": [0.63, 1.47, -2.7, 0.0, 1.9], "optB88-vdW": [0.58, 1.2, 0.1, 2.4, 3.9], "RPBE": [0.6, 1.25, -0.4, 2.0, 3.6], "bonds_at_the_saddle": "Ir–C 2.56 Å", "log10_prefactor": 12.9}, {"step": "Ir(Me-amd)* → Ir* + Me-amd*", "rev-vdW-DF2": [0.34, 0.87, 3.3, 4.9, 6.1], "r²SCAN+rVV10": [0.4, 1.0, 1.9, 3.8, 5.1], "optB88-vdW": [0.27, 0.82, 3.9, 5.4, 6.4], "RPBE": [0.21, 0.98, 2.2, 4.0, 5.3], "bonds_at_the_saddle": "Ir–N 3.33 Å", "log10_prefactor": 12.6}, {"step": "Me-amd* → CH3CNCH3* + CH3N*", "rev-vdW-DF2": [0.52, 0.92, 3.7, 5.3, 6.4], "r²SCAN+rVV10": [0.46, 0.8, 5.0, 6.4, 7.3], "optB88-vdW": [0.63, 1.08, 2.0, 3.9, 5.2], "RPBE": [0.88, 1.33, -0.7, 1.6, 3.3], "bonds_at_the_saddle": "C–N 2.01 Å", "log10_prefactor": 13.4}, {"step": "CH3CNCH3* → CH3NCCH2* + H*", "times": "1/2", "rev-vdW-DF2": [0.34, 1.14, 1.9, 3.7, 5.0], "r²SCAN+rVV10": [0.14, 1.1, 2.3, 4.1, 5.3], "optB88-vdW": [0.49, 1.28, 0.4, 2.5, 4.0], "RPBE": [0.45, 1.34, -0.3, 1.9, 3.5], "bonds_at_the_saddle": "C–H 1.71 Å", "log10_prefactor": 13.7}, {"step": "CH3NCCH2* → CH3NCCH2(g)", "times": "1/2", "rev-vdW-DF2": [2.64, 2.64, -8.2, -3.5, -0.2], "r²SCAN+rVV10": [3.08, 3.08, -12.9, -7.3, -3.5], "optB88-vdW": [2.5, 2.5, -6.6, -2.2, 0.9], "RPBE": [1.62, 1.62, 2.7, 5.5, 7.5], "log10_prefactor": 19.8}, {"step": "CH3N* → CH2N* + H*", "rev-vdW-DF2": [-0.02, 0.45, 9.3, 9.9, 10.3], "r²SCAN+rVV10": [-0.12, 0.34, 10.5, 10.9, 11.1], "optB88-vdW": [-0.07, 0.52, 8.5, 9.2, 9.7], "RPBE": [-0.29, 0.4, 9.8, 10.3, 10.7], "bonds_at_the_saddle": "C–H 1.55 Å", "log10_prefactor": 13.8}, {"step": "CH3CNCH3* + H* → CH3CHNCH3*", "times": "1/2", "rev-vdW-DF2": [0.36, 0.73, 5.0, 6.3, 7.2], "r²SCAN+rVV10": [0.53, 0.91, 3.1, 4.7, 5.9], "optB88-vdW": [0.25, 0.69, 5.4, 6.6, 7.5], "RPBE": [0.25, 0.78, 4.5, 5.9, 6.8], "bonds_at_the_saddle": "C–H 1.53 Å", "log10_prefactor": 12.7}, {"step": "CH3CHNCH3* → CH3CHNCH3(g)", "times": "1/2", "rev-vdW-DF2": [1.69, 1.69, 0.1, 3.0, 5.1], "r²SCAN+rVV10": [1.97, 1.97, -2.8, 0.6, 3.0], "optB88-vdW": [1.7, 1.7, 0.1, 3.0, 5.1], "RPBE": [0.72, 0.72, 10.5, 11.6, 12.4], "log10_prefactor": 17.9}, {"step": "CH2N* + H* → CH2NH*", "rev-vdW-DF2": [-0.45, 0.61, 6.1, 7.2, 8.0], "r²SCAN+rVV10": [-0.43, 0.71, 5.1, 6.3, 7.2], "optB88-vdW": [-0.42, 0.66, 5.6, 6.7, 7.6], "RPBE": [-0.27, 0.67, 5.5, 6.7, 7.5], "bonds_at_the_saddle": "N–H 1.39 Å", "log10_prefactor": 12.5}, {"step": "CH2NH* → CH2NH(g)", "rev-vdW-DF2": [1.7, 1.7, 0.9, 3.8, 5.9], "r²SCAN+rVV10": [1.98, 1.98, -2.1, 1.4, 3.8], "optB88-vdW": [1.63, 1.63, 1.6, 4.4, 6.4], "RPBE": [0.96, 0.96, 8.7, 10.3, 11.4], "log10_prefactor": 18.8}, {"step": "CO* → CO(g)", "times": "2", "rev-vdW-DF2": [1.51, 1.51, 0.9, 3.5, 5.4], "r²SCAN+rVV10": [1.62, 1.62, -0.3, 2.5, 4.5], "optB88-vdW": [1.44, 1.44, 1.6, 4.1, 5.9], "RPBE": [1.07, 1.07, 5.5, 7.3, 8.6], "log10_prefactor": 16.8}, {"step": "Ir* → Ir(s)", "reaction_energy_eV": {"rev-vdW-DF2": -1.2, "r²SCAN+rVV10": -1.33, "optB88-vdW": -1.1, "RPBE": -1.08}}]}]}, "competing_reactions": {"fastest_steps_of_each_reactant_and_ligand": {"Ir(Me-amd)(CO)2*": [{"step": "Ir(Me-amd)(CO)2* → Ir(CO)2* + Me-amd*", "rev-vdW-DF2": [-0.89, 0.22, 10.3, 10.7, 11.0], "r²SCAN+rVV10": [-0.98, 0.24, 10.0, 10.5, 10.8], "optB88-vdW": [-0.94, 0.22, 10.3, 10.7, 11.0], "RPBE": [-1.31, 0.25, 10.0, 10.5, 10.8], "bonds_at_the_saddle": "Ir–N 2.69 Å", "log10_prefactor": 12.6}, {"step": "Ir(Me-amd)(CO)2* + H* → Ir(CO)2* + HMe-amd*", "rev-vdW-DF2": [-0.64, 0.48, 8.0, 8.8, 9.4], "r²SCAN+rVV10": [-0.57, 0.54, 7.4, 8.3, 9.0], "optB88-vdW": [-0.73, 0.5, 7.8, 8.6, 9.2], "RPBE": [-1.16, 0.43, 8.6, 9.3, 9.8], "bonds_at_the_saddle": "Ir–N 2.31 Å, N–H 1.43 Å", "log10_prefactor": 13.1}, {"step": "Ir(Me-amd)(CO)2* → Ir(Me-amd)(CO)* + CO*", "values": "as above"}, {"step": "Ir(Me-amd)(CO)2* → Ir(Me-amd)(CO)2(g)", "rev-vdW-DF2": [3.57, 3.57, -16.1, -9.6, -5.1], "r²SCAN+rVV10": [4.15, 4.15, -22.3, -14.7, -9.5], "optB88-vdW": [3.42, 3.42, -14.6, -8.3, -4.0], "RPBE": [1.42, 1.42, 6.7, 9.2, 11.0], "log10_prefactor": 21.7}], "SiHCl3*": [{"step": "SiHCl3* → SiHCl3(g)", "rev-vdW-DF2": [0.47, 0.47, 11.3, 12.0, 12.5], "r²SCAN+rVV10": [0.54, 0.54, 10.6, 11.4, 12.0], "optB88-vdW": [0.55, 0.55, 10.5, 11.4, 12.0], "RPBE": [-0.25, 0.0, 13.0, 13.1, 13.1], "log10_prefactor": 16.2}, {"step": "SiHCl3* → SiCl3* + H*", "rev-vdW-DF2": [-1.4, 0.04, 11.7, 11.7, 11.8], "r²SCAN+rVV10": [-1.67, 0.02, 11.9, 11.9, 11.9], "optB88-vdW": [-1.21, 0.09, 11.2, 11.3, 11.4], "RPBE": [-1.03, 0.15, 10.5, 10.8, 11.0], "bonds_at_the_saddle": "Si–H 1.56 Å", "log10_prefactor": 12.1}, {"step": "SiHCl3* → SiHCl2* + Cl*", "note": "Its top isn't a converged saddle, but is held where a learned potential's was.", "rev-vdW-DF2": [-1.78, 0.12, 10.8, 11.0, 11.2], "r²SCAN+rVV10": [-2.07, 0.1, 11.0, 11.2, 11.3], "optB88-vdW": [-1.59, 0.15, 10.4, 10.7, 10.9], "RPBE": [-1.5, 0.17, 10.3, 10.6, 10.8], "log10_prefactor": 12.1}], "H2*": [{"step": "H2* → H2(g)", "rev-vdW-DF2": [0.06, 0.06, 11.8, 11.7, 11.6], "r²SCAN+rVV10": [0.07, 0.07, 11.6, 11.6, 11.5], "optB88-vdW": [0.07, 0.07, 11.7, 11.6, 11.6], "RPBE": [-0.02, 0.0, 12.6, 12.4, 12.2], "log10_prefactor": 12.2}, {"step": "H2* → 2 H*", "rev-vdW-DF2": [-0.66, 0.42, 6.4, 7.2, 7.7], "r²SCAN+rVV10": [-0.99, 0.4, 6.6, 7.3, 7.8], "optB88-vdW": [-0.51, 0.43, 6.4, 7.1, 7.7], "RPBE": [-0.48, 0.53, 5.3, 6.2, 6.9], "bonds_at_the_saddle": "H–H 0.79 Å", "log10_prefactor": 10.9}], "Me-amd*": [{"step": "Me-amd* → CH3CNCH3* + CH3N*", "values": "as above"}, {"step": "Me-amd* → CH3NC(CH2)NCH3* + H*", "rev-vdW-DF2": [0.65, 1.2, 1.8, 3.7, 5.1], "r²SCAN+rVV10": [0.52, 1.26, 1.2, 3.2, 4.6], "optB88-vdW": [0.77, 1.25, 1.3, 3.3, 4.7], "RPBE": [1.13, 1.56, -2.0, 0.6, 2.4], "bonds_at_the_saddle": "C–H 1.48 Å", "log10_prefactor": 14.3}], "CO*": [{"step": "CO* → CO(g)", "values": "as above"}, {"step": "CO* → C* + O*", "rev-vdW-DF2": [1.82, 2.46, -13.0, -8.5, -5.4], "r²SCAN+rVV10": [1.65, 2.65, -15.1, -10.2, -6.8], "optB88-vdW": [1.86, 2.35, -11.9, -7.6, -4.6], "RPBE": [1.94, 2.48, -13.2, -8.7, -5.5], "bonds_at_the_saddle": "C–O 2.24 Å", "log10_prefactor": 13.1}]}, "the_precursor_alone": {"about": "One dose and purge of the precursor on the clean face at 400 °C, in rev-vdW-DF2's simulation.", "gases_given_off_less_taken_up_per_nm2": {"CO(g)": 6400, "Ir(Me-amd)(CO)2(g)": -3200, "CH2NH(g)": 2600, "CH3NCCH2(g)": 1800, "CH3CHNCH3(g)": 1100, "H2(g)": 540, "HCN(g)": 320}, "left_on_each_nm2": {}, "one_of_its_routes": "Ir(Me-amd)(CO)2(g) → Ir(s) + 1/2 CH3CHNCH3(g) + 1/2 CH3NCCH2(g) + CH2NH(g) + 2 CO(g)", "steps": [{"step": "Ir(Me-amd)(CO)2(g) → Ir(Me-amd)(CO)2*", "values": "as above"}, {"step": "Ir(Me-amd)(CO)2* → Ir(CO)2* + Me-amd*", "values": "as above"}, {"step": "Ir(CO)2* → Ir(CO)* + CO*", "rev-vdW-DF2": [0.51, 1.22, -0.7, 1.5, 3.1], "r²SCAN+rVV10": [0.63, 1.43, -2.9, -0.3, 1.6], "optB88-vdW": [0.49, 1.14, 0.1, 2.2, 3.7], "RPBE": [0.55, 1.2, -0.5, 1.7, 3.2], "bonds_at_the_saddle": "Ir–C 3.02 Å", "log10_prefactor": 12.3}, {"step": "Ir(CO)* + Me-amd* → Ir(Me-amd)(CO)*", "rev-vdW-DF2": [0.07, 0.61, 6.1, 7.2, 8.0], "r²SCAN+rVV10": [0.09, 0.71, 5.0, 6.3, 7.2], "optB88-vdW": [0.09, 0.57, 6.5, 7.6, 8.3], "RPBE": [0.3, 0.94, 2.5, 4.3, 5.5], "bonds_at_the_saddle": "Ir–N 3.03 Å", "log10_prefactor": 12.5}, {"step": "Ir(Me-amd)(CO)* → Ir(Me-amd)* + CO*", "values": "as above"}, {"step": "Ir(Me-amd)* → Ir* + Me-amd*", "values": "as above"}, {"step": "Me-amd* → CH3CNCH3* + CH3N*", "values": "as above"}, {"step": "CH3CNCH3* → CH3NCCH2* + H*", "times": "1/2", "values": "as above"}, {"step": "CH3NCCH2* → CH3NCCH2(g)", "times": "1/2", "values": "as above"}, {"step": "CH3N* → CH2N* + H*", "values": "as above"}, {"step": "CH3CNCH3* + H* → CH3CHNCH3*", "times": "1/2", "values": "as above"}, {"step": "CH3CHNCH3* → CH3CHNCH3(g)", "times": "1/2", "values": "as above"}, {"step": "CH2N* + H* → CH2NH*", "values": "as above"}, {"step": "CH2NH* → CH2NH(g)", "values": "as above"}, {"step": "CO* → CO(g)", "times": "2", "values": "as above"}, {"step": "Ir* → Ir(s)", "values": "as above"}]}, "by_thermodynamics": {"about": "Each reactant's most favourable overall reaction by itself or with the film, whatever its rate, among the calculated solids and this network's gases, by rev-vdW-DF2's free energy at 300 °C.", "Ir(Me-amd)(CO)2": {"reaction": "17/4 IrSi(s) + Ir(Me-amd)(CO)2(g) → 7/4 Ir3Si(s) + 1/2 Si3N4(s) + SiO2(s) + 15/4 C(s) + 9/4 CH4(g)", "electronic energy, and free energy at 200, 300 and 400 °C with each gas at 1 bar, in eV": {"rev-vdW-DF2": [-8.65, -8.55, -8.51, -8.45], "r²SCAN+rVV10": [-9.5, -9.4, -9.36, -9.3], "optB88-vdW": [-9.03, -8.93, -8.88, -8.83], "RPBE": [-6.35, -6.26, -6.21, -6.15]}, "agreement": "The functionals agree on the sign at 300 °C, where they differ by up to 3.15 eV, or 38% of its mean size."}, "SiHCl3": {"reaction": "IrSi(s) + SiHCl3(g) → 1/4 Ir4Si5(s) + 3/4 SiCl4(g) + 1/2 H2(g)", "electronic energy, and free energy at 200, 300 and 400 °C with each gas at 1 bar, in eV": {"rev-vdW-DF2": [-0.13, -0.17, -0.18, -0.18], "r²SCAN+rVV10": [-0.14, -0.19, -0.2, -0.2], "optB88-vdW": [-0.1, -0.14, -0.15, -0.16], "RPBE": [-0.05, -0.1, -0.1, -0.11]}, "agreement": "The functionals agree on the sign at 300 °C, where they differ by up to 0.10 eV, or 63% of its mean size."}, "H2": "none"}, "decomposition_in_the_gas": {"method": "Single points in Gaussian bases in our DFT code, on PBE0-D3(BJ) structures, for the single steps that a search with the learned potential OrbMol-v2 found likeliest. Saddles have transition-state theory's rates, and bonds that break without one a ceiling, from rejoining at every collision. The rates are for 10 Pa of the vapour in 100 Pa of N2, and are forward ones alone, so less is lost where the products rejoin. Surfaces, chains and routes of several steps aren't counted, and can be far faster. Against 5 measured rates of silanes' and aluminium alkyls' eliminations at high pressure, the rates were off by a mean factor of 18.1 in ωB97M-V, 19.8 in PBE0-D3(BJ) and 86.0 in r²SCAN-D4. As free-energy barriers, in ωB97M-V, 8 differences between them of over 0.2 eV (0.68 on average) were 29% off, and 100% had the right sign. So ωB97M-V missed our pass mark (tenfold, with differences under 50% off and 85% right in sign). No transition metal's rate was checked, nor the slowing at low pressure. These rates aren't in the simulation.", "Ir(Me-amd)(CO)2": {"fastest_at_400_°C": "Ir(Me-amd)(CO)2 → Ir(Me-amd)(CO) + CO", "log10 of a ceiling on the calculated channels' forward rate per second at 200, 300 and 400 °C": {"ωB97M-V": [-10.6, -5.5, -1.9], "PBE0-D3(BJ)": [-13.8, -8.2, -4.2], "r²SCAN-D4": [-14.9, -9.1, -5.0], "ωB97M(2)": [-12.5, -7.1, -3.3], "CCSD(T)": [-11.4, -6.2, -2.5]}}, "SiHCl3": {"fastest_at_400_°C": "SiHCl3 → SiCl2 + HCl", "log10 of the calculated channels' forward rate per second at 200, 300 and 400 °C": {"ωB97M-V": [-18.0, -12.5, -8.6], "PBE0-D3(BJ)": [-16.2, -11.0, -7.4], "r²SCAN-D4": [-15.6, -10.5, -7.0], "ωB97M(2)": [-18.8, -13.1, -9.2], "CCSD(T)": [-18.4, -12.8, -8.9]}}, "H2": {"fastest_at_400_°C": "H2 → 2 H", "log10 of a ceiling on the calculated channels' forward rate per second at 200, 300 and 400 °C": {"ωB97M-V": [-39.8, -31.6, -25.8], "PBE0-D3(BJ)": [-38.0, -30.1, -24.5], "r²SCAN-D4": [-39.4, -31.3, -25.6], "ωB97M(2)": [-39.8, -31.6, -25.8], "CCSD(T)": [-40.2, -31.9, -26.1]}}}}, "simulated_growth": {"about": "Simulated every 25 °C. Growth is the metal's atoms a nm² in the last cycle, and counts from 0.15. It's unlimited, as in chemical vapour deposition, if it's over 30 or if a dose of the precursor by itself still deposits over a quarter as much after 200 to 1,900 s of it, on the shared steps, which lack any traps or routes that this cycle's add. That deposit may then still be changing, by tenfold or more. What one reactant deposits otherwise is named at about that share, and etching is a net loss of the metal. Such rates assume an endless supply of gas. Self-limited growth needn't be saturated, since the cycle may clear the residues that stop a reactant by itself. A window is where growth is self-limited, the metal's share of the deposit is within 9 at.% of the film's, the precursor doesn't go on depositing with its residues, and no foreign solid is named. One is named only if it's favoured at the end of every dose (in unlimited growth, of the precursor's), among the elements and the incomplete set of compounds, nearly all binary, that were calculated. The face also has to hold over one atom a nm² of each of its foreign elements, even if only in whole ligands, so a solid may be favoured within a window too. Of several, the one that gains most for each of its atoms is named, though another may be more stable. Wherever growth passed those tests as self-limited, up to five cycles were also run with the precursor's dose 100 times as long, and likewise with that of any co-reactant with Al or Zn. The precursor's part of a deposit is its metal, and that co-reactant's is all the rest. Unless that part was then under 4.5 atoms a nm², or under 7.5 times the usual growth, whole runs followed with the dose 10 and 100 times as long, and one that swings gives its mean. A rise from one length to the next is steep if each usual dose's length adds over 0.15 atoms a nm², and over a quarter of the usual growth. Growth doesn't count as self-limited where that part passes 45 atoms a nm² (80 for the precursor on a metal, with a co-reactant of Si or B, or with one of Al or Zn where the precursor alone deposits under 0.15) with or after a steep rise, even if it then levels off. Where the hundredfold dose gave under 45, but over 13.5 and over 22.5 times the usual growth, a dose 1,000 times as long was run too, which counts only if its own rise is steep. All those runs start from the clean face, which a longer dose can poison sooner, so a rise can be missed. The amounts are given up to 400 °C, and not for the further runs. All four functionals put every checked deposition from a halide, a carbonyl or RuO4 too far uphill, by about half of its enthalpy's mean size, so a lack of growth, or etching, may be false even where they agree.", "doubt": "Any metal from the precursor by itself grows at this compound face's rates, though it would soon cover the face, so such growth may be false. As the precursor lands, a ligand already lets go of much of its hold on the metal, so its binding includes that, and its first barriers aren't those of the whole molecule. Whether a search finds such a form is partly chance, and can make similar precursors' binding differ by over 2 eV. The precursor's carbon has no sink in the model's main runs, so any that stays shuts the face, and limits the growth by assumption. A lack of deposition by the precursor alone, or a window's upper end, is therefore no sign that it's stable. In the other limit, if its carbon can also become graphite with no barrier, which may be too easy, the precursor alone first goes on depositing at 225 °C in rev-vdW-DF2. Only bare C atoms and chains become graphite, so any other fragments can jam the face, and delay that by over 100 K.", "rev-vdW-DF2": {"outcomes": {"50 to 175 °C": "no growth of IrSi", "200 °C": "no growth of IrSi, with solid C favoured", "225 to 650 °C": "unlimited growth, off the film's composition, with solid C favoured"}, "°C": [100, 150, 200, 250, 300, 350, 400], "Ir in a cycle": [0, 0, 0.11, 13, 120, 730, 3200], "Si in a cycle": [0, 0, 0.12, 0.84, 1.5, 2.1, 1.9], "Ir from the precursor alone, with no sink for its carbon": [0, 0.0086, 0.081, 12, 120, 730, 3200], "Ir from the precursor alone, if its residues can form solids, and its carbon graphite, with no barrier": [0, 0.0086, 0.081, 12, 120, 730, 3200], "C left in broken ligands by its first dose": [10, 12, 12, 4.5, 0.33, 0.098, 0.043], "at_200_°C_where_the_cycles_give_no_growth": {"left_on_each_nm2": {"Ir(CO)*": 3.9, "SiCl2*": 3.7, "H*": 3.1, "Ir(CO)2*": 0.65}, "most_limiting_step": "Ir(CO)* → Ir* + CO*, in the dose and purge of SiHCl3. Its barrier on the bare face is 1.49 eV. Made ten times faster both ways, it raises the growth a few cycles later from 0.11 to 0.4, the most of 24 tried that pile up no residue. Over the last 20 of 200 more cycles the mean growth is 0.38 with that haste, and 0.11 without. It makes a bare adatom, which real growth may not need."}}, "r²SCAN+rVV10": {"outcomes": {"50 to 250 °C": "no growth of IrSi", "275 °C": "unlimited growth, with solid C favoured", "300 to 650 °C": "unlimited growth, off the film's composition, with solid C favoured"}, "°C": [100, 150, 200, 250, 300, 350, 400], "Ir in a cycle": [0, 0, 0, 0.1, 1.4, 7.2, 29], "Si in a cycle": [0, 0, 0, 0.11, 0.85, 1.6, 2.4], "Ir from the precursor alone, with no sink for its carbon": [0, 0, 0, 0.027, 0.55, 5.1, 29], "Ir from the precursor alone, if its residues can form solids, and its carbon graphite, with no barrier": [0, 0, 0, 0.027, 0.55, 5.1, 29], "C left in broken ligands by its first dose": [5.4, 2.5, 0.71, 0.87, 1.1, 0.28, 0.25], "at_250_°C_where_the_cycles_give_no_growth": {"left_on_each_nm2": {"H*": 8.5, "SiCl2*": 3.9, "Ir(CO)*": 2.8, "Ir(CO)2*": 1.6}, "most_limiting_step": "Ir(CO)* → Ir* + CO*, in the dose and purge of SiHCl3. Its barrier on the bare face is 1.62 eV. Made ten times faster both ways, it raises the growth a few cycles later from 0.1 to 0.26, the most of 22 tried that pile up no residue. Over the last 20 of 200 more cycles the mean growth is 0.26 with that haste, and 0.1 without. It makes a bare adatom, which real growth may not need."}}, "optB88-vdW": {"outcomes": {"50 to 100 °C": "no growth of IrSi", "125 to 150 °C": "no growth of IrSi, with solid C favoured", "175 °C": "unlimited growth, off the film's composition, with solid C favoured", "200 to 225 °C": "growth, off the film's composition, with solid C favoured; the deposit rises steeply with a longer dose of Ir(Me-amd)(CO)2, to several layers", "250 to 525 °C": "unlimited growth, off the film's composition, with solid C favoured", "550 to 575 °C": "the equations couldn't be integrated", "600 to 650 °C": "unlimited growth, off the film's composition, with solid C favoured"}, "°C": [100, 150, 200, 250, 300, 350, 400], "Ir in a cycle": [0.0074, 0.025, 3.6, 54, 430, 2700, 13000], "Si in a cycle": [0, 0.027, 0.081, 0.25, 0.97, 1.6, 1.8], "Ir from the precursor alone, with no sink for its carbon": [0, 0.1, 0.078, 1.2, 290, 2700, 13000], "Ir from the precursor alone, if its residues can form solids, and its carbon graphite, with no barrier": [0, 0.1, 0.078, 1.2, 290, 2700, 13000], "atoms a nm² in a cycle with longer doses of Ir(Me-amd)(CO)2": {"200 °C": {"times as long": [1, 10, 100], "Ir": [3.6, 31, 150], "Si": [0.081, 0.068, 0.05]}, "225 °C": {"times as long": [1, 10, 100], "Ir": [17, 83, 660], "Si": [0.16, 0.1, 0.1]}}, "still_changing_in_the_last_cycle": "100 °C", "C left in broken ligands by its first dose": [9.2, 13, 16, 7.0, 3.9, 0.28, 0.23], "at_150_°C_where_the_cycles_give_no_growth": {"left_on_each_nm2": {"H*": 7.3, "Cl*": 5.1, "Ir(CO)*": 2.5, "Ir(CO)2*": 1.8}}}, "RPBE": {"outcomes": {"50 to 225 °C": "no growth of IrSi", "250 to 525 °C": "unlimited growth, off the film's composition, with solid C favoured", "550 to 650 °C": "unlimited growth, off the film's composition"}, "°C": [100, 150, 200, 250, 300, 350, 400], "Ir in a cycle": [0, 0, 0, 4.5, 6.5, 9.8, 27], "Si in a cycle": [0, 0, 0, 0.0079, 0.045, 0.24, 0.76], "Ir from the precursor alone, with no sink for its carbon": [0, 0.075, 0.31, 4.4, 4.4, 8.2, 27], "Ir from the precursor alone, if its residues can form solids, and its carbon graphite, with no barrier": [0, 0.075, 0.31, 4.4, 4.4, 8.2, 27], "C left in broken ligands by its first dose": [1.3, 5.8, 4.9, 0.054, 0, 0, 0], "at_225_°C_where_the_cycles_give_no_growth": {"left_on_each_nm2": {"Ir(CO)*": 4.8, "Cl*": 3.2, "H*": 0.42}, "most_limiting_step": "Ir(Me-amd)(CO)* → Ir(Me-amd)* + CO*, in the dose and purge of Ir(Me-amd)(CO)2. Its barrier on the bare face is 1.25 eV. Made ten times faster both ways, it raises the growth a few cycles later from 0.055 to 7.3, the most of 20 tried that pile up no residue. Over the last 20 of 200 more cycles the mean growth is 7.3 with that haste, and 0.057 without."}}, "rev-vdW-DF2, if every adsorbate crowds every other": {"50 °C": "no growth of IrSi", "75 to 150 °C": "no growth of IrSi, with solid C favoured", "175 °C": "no growth of IrSi", "200 °C": "growth, off the film's composition, with solid C favoured; the deposit rises steeply with a longer dose of Ir(Me-amd)(CO)2, to several layers", "225 to 650 °C": "unlimited growth, off the film's composition, with solid C favoured"}, "rev-vdW-DF2, if a metal atom can join or leave the film with one halogen, as at a kink": {"50 to 175 °C": "no growth of IrSi", "200 °C": "no growth of IrSi, with solid C favoured", "225 to 650 °C": "unlimited growth, off the film's composition, with solid C favoured"}}, "one_simulated_cycle": {"about": "Cycle 70 of rev-vdW-DF2's simulation at 225 °C, on each nm². Only the largest amounts are given.", "doses": [{"dose": "Ir(Me-amd)(CO)2", "gases_given_off_less_taken_up": {"CO(g)": 6.3, "Ir(Me-amd)(CO)2(g)": -3.4, "CH2NH(g)": 2.1, "CH3CHNCH3(g)": 1.5, "CH3NCCH2(g)": 1.1, "HCN(g)": 1.0, "H2(g)": 1.0}, "left_after_its_purge": {"Cl*": 4.5, "Ir(CO)2*": 1.8, "Ir(CO)*": 1.1, "H*": 0.76, "CH2CN*": 0.52, "CH3*": 0.47}, "change_in_solids": {"Ir(s)": 3.2}}, {"dose": "SiHCl3", "gases_given_off_less_taken_up": {"HCl(g)": 0.81, "SiHCl3(g)": -0.47, "CO(g)": 0.26, "H2(g)": 0.25, "HCN(g)": 0.041, "C2H4(g)": 0.022}, "left_after_its_purge": {"Cl*": 5.1, "Ir(CO)2*": 1.6, "Ir(CO)*": 1.2, "CH2CN*": 0.83, "CH3*": 0.79, "H*": 0.13}, "change_in_solids": {"Ir(s)": -1.4, "Ir3Si(s)": 0.47}}, {"dose": "H2", "gases_given_off_less_taken_up": {"H2(g)": -0.92, "HCl(g)": 0.58, "CO(g)": 0.098, "HCN(g)": 0.036, "NH3(g)": 0.0066, "CH3NH2(g)": 0.0063}, "left_after_its_purge": {"Cl*": 4.5, "Ir(CO)2*": 1.5, "Ir(CO)*": 1.2, "H*": 0.92, "CH3*": 0.84, "CH2CN*": 0.47}, "change_in_solids": {"Ir(s)": 0.061}}]}, "simulated_window_up_to_400_°C": {"rev-vdW-DF2": "none", "r²SCAN+rVV10": "none", "optB88-vdW": "none", "RPBE": "none", "agreement": "No functional has one.", "rev-vdW-DF2, if every adsorbate crowds every other": "none", "rev-vdW-DF2, if a metal atom can join or leave the film with one halogen, as at a kink": "none"}}